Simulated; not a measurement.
{"formula": "CaThBr6", "space_group": "C2/m", "property": "spin–orbit splittings at the band edges", "method": {"name": "r²SCAN with spin–orbit coupling", "program": "dft", "known_error": "In our tests on 11 semiconductors with no atom heavier than tellurium, r²SCAN's split-off energies were typically 5% under the measured ones (in Carrier and Wei, arXiv:cond-mat/0403409), while its gaps are usually too narrow, and its spin splittings have had only one test against measurement (Sakano et al., arXiv:1205.3005)."}, "notes": ["The bands, and so the gap, were made self-consistent with spin–orbit coupling, with no atom moved.", "The crystal has an inversion, which with time reversal keeps every level twofold, so no band's spins are split.", "Coordinates of k are in the reciprocal axes of the conventional cell.", "The remaining notes are on the crystal's structure and ground state.", "The gap of a halide in r²SCAN+rVV10 is typically 25 to 35% too narrow, by our tests.", "With spin–orbit coupling a gap in r²SCAN+rVV10 is usually too narrow, so it needn't be nearer the real one than the gap without."], "values": {"r²SCAN_gap_without_the_coupling_eV": 4.18, "r²SCAN_gap_with_the_coupling_eV": 4.08, "valence_top_at": "near k = (0.38, 1, −0.37)", "conduction_bottom_at": "zone-boundary point k = (0, 1, 0.5)", "valence_spin_splitting_meV": 0, "valence_spin_splitting_coefficient_α_eV_Å": 0, "conduction_spin_splitting_meV": 0, "conduction_spin_splitting_coefficient_α_eV_Å": 0}, "structure": {"cell": {"a": 7.097, "b": 11.73, "c": 7.089, "beta": 107.04}, "sites": [["Ca", "2a", 0, 0, 0], ["Th", "2d", 0, 0.5, 0.5], ["Br", "4i", 0.249, 0, 0.7438], ["Br", "8j", 0.2449, 0.3342, 0.7496]], "relaxed_in": "r²SCAN+rVV10", "starting_structure": "a calculated one from the Alexandria database"}, "ground_state": {"method": "r²SCAN+rVV10", "program": "dft", "energy_above_hull_meV_per_atom": 53, "magnetic_order": "none"}, "notes_on_the_results": {"notes": ["Without the coupling, the conduction edge at the zone-boundary point k = (0, 1, 0.5) has three levels within 166 meV. With it, the second pair of levels there lies 135 meV higher than the first, and the third 219 meV higher. The closest fit to one threefold level has a split-off energy of 137 meV. That doesn't count as a value, since they may be unrelated f levels of Th.", "Without the coupling, the valence edge isn't a threefold level that lies clear of the other bands, so it gets no split-off energy.", "The remaining notes are on the crystal's structure and ground state.", "Another structure of this formula, one from the Materials Project in space group Pmma, lies 10 meV per atom below the crystal."]}, "run_times": {"this_property": ["r²SCAN single point, 2 runs (8 atoms): 7 s (32 k-points) and 30 s (160 k-points) on 4 vCPUs (Intel Xeon).", "r²SCAN single point with band energies, 3 runs (8 atoms, 32 k-points): from 11 s (bands at 23 k-points) to 39 s (bands at 80 k-points) on 4 vCPUs (Intel Xeon), summing to 66 s.", "r²SCAN+SOC single point with band energies (8 atoms, 32 k-points, with a search for the band edges over many further k-points): 13 s on 16 vCPUs (Intel Xeon).", "Together these used 10 vCPU-minutes."]}}